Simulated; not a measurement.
{"formula": "SrGdCuSe3", "space_group": "Pnma", "property": "refractive index and optical absorption", "method": {"name": "r²SCAN+rVV10 by independent particles, moved to HSE06's gap, without excitons, local fields, phonons or spin–orbit coupling", "program": "dft", "known_error": "We have no test on magnets, and in our tests on 54 other crystals with direct gaps over 1.2 eV, it missed the refractive index measured below the gap by 3% on average."}, "notes": ["In a magnet one shift for all transitions is crude, and those within an ion's own shell, which colour many such crystals, are missing. r²SCAN+rVV10 misplaces the f levels of Gd, so the transitions from or to them are unreliable.", "The onsets share the error of HSE06's gap. In our tests on 80 compounds of Cu or Ag, HSE06 missed the measured gap by 0.35 eV on average, and was usually too narrow.", "The remaining notes are on the crystal's structure and ground state.", "The gap in r²SCAN+rVV10 is typically 20 to 30% too narrow, by our tests.", "r²SCAN+rVV10 can choose the wrong magnetic order, or give one to a crystal that really has none."], "caution": "Some of these results are doubtful; see the notes after them.", "structure": {"cell": {"a": 10.679, "b": 4.086, "c": 13.452}, "sites": [["Sr", "4c", 0.2278, 0.25, 0.0001], ["Gd", "4c", 0.4848, 0.25, 0.2429], ["Cu", "4c", 0.2623, 0.25, 0.7217], ["Se", "4c", 0.0874, 0.25, 0.6054], ["Se", "4c", 0.2383, 0.25, 0.328], ["Se", "4c", 0.4474, 0.25, 0.6144]], "relaxed_in": "r²SCAN+rVV10", "starting_structure": "a calculated one from the Materials Project"}, "values": {"refractive_index_at_long_wavelengths": 2.59, "electronic_permittivity": 6.72, "refractive_index_at_589_nm": 2.84, "refractive_index_at_589_nm_by_polarisation": {"along a": 2.85, "along b": 2.89, "along c": 2.77}, "birefringence_at_long_wavelengths": 0.079, "birefringence_at_589_nm": 0.116, "abbe_number": null, "onset_of_direct_absorption_at_1_per_μm_eV": 2.26, "onset_above_band_gap_eV": 0.38, "onset_of_direct_absorption_at_10_per_μm_eV": 3.14, "direct_absorption_at_589_nm_per_μm": 0.065, "efficiency_of_an_ideal_solar_cell_0.5_μm_thick_by_direct_absorption_percent": 13.0}, "ground_state": {"method": "r²SCAN+rVV10", "program": "dft", "energy_above_hull_meV_per_atom": 0, "magnetic_order": "antiferromagnetic", "kind_of_order_is_decided_in_this_method": false}, "notes_on_the_results": {"notes": ["Every transition is moved up by 0.56 eV, which makes the least direct gap 1.88 eV, as in HSE06. That is also its band gap.", "The transition across r²SCAN+rVV10's least direct gap, at Γ, is forbidden or nearly so: its Kane energy 2|p|²/m is under 0.01 eV. The first transition at that point whose mean Kane energy is 1 eV or more lies 1.36 eV higher.", "Direct absorption that is under 1 per μm, but can still matter in a thick piece, begins at the least direct gap of 1.88 eV.", "Some polarisation reaches 1 per μm at 2.20 eV, and at 2.70 eV all of them do, a spread of 0.49 eV. By axis, it is first reached at 2.70 eV along a, 2.20 eV along b and 2.34 eV along c.", "Up to 9 eV, the mean ε₂, smoothed by 0.1 eV, has peaks of 9.5 at 4.0 eV and 8.2 at 7.4 eV.", "Light of 589 nm lies above the direct gap, so the index there is the real part of a complex one, which we haven't tested and which can change fast with the wavelength. The mean index rises by 0.2326 from 656 to 486 nm, for an Abbe number of 7.9, which doesn't count, since the crystal absorbs at or near those wavelengths.", "Sunlight (AM1.5G) offers 17.4 mA/cm² above the band gap of 1.88 eV, of which a film 500 nm thick on a mirror, with no reflection at its front, absorbs 9.1. With only the radiative loss of a perfect absorber with that gap, a film's efficiency would be 13.0%.", "The remaining notes are on the crystal's structure and ground state.", "The magnetic order is undecided, since the lowest states are too close to rank with confidence.", "The gap depends on the order: in r²SCAN+rVV10 and on the same k-points, another state, with a net moment of 3.5 μB per formula unit, has a gap that is 0.12 eV narrower."]}, "run_times": {"this_property": ["HSE06 single point with band energies (24 atoms, 12 k-points, bands at 2 k-points, spin-polarised): 87 s on 32 vCPUs (AMD EPYC).", "r²SCAN+rVV10 single point with independent-particle optics (24 atoms, 72 k-points, 365 bands, k·p interpolation between the k-points, spin-polarised): 4.6 min on 16 vCPUs (AMD EPYC).", "r²SCAN+rVV10 single point with independent-particle optics (24 atoms, 72 k-points, 1 k-point for the optics, 104 empty bands, spin-polarised): 3.4 min on 16 vCPUs (AMD EPYC).", "Together these used 2.9 vCPU-hours."]}}